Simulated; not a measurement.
{"formula": "MgV3O8", "space_group": "Cm", "property": "refractive index and optical absorption", "method": {"name": "r²SCAN+U by independent particles, moved to HSE06's gap, without excitons, local fields, phonons or spin–orbit coupling", "program": "dft", "known_error": "We have no test on magnets, and in our tests on 54 other crystals with direct gaps over 1.2 eV, it missed the refractive index measured below the gap by 3% on average."}, "notes": ["HSE06 can hold up moments and open a false gap in a compound that is really a metal, as many with one d electron or a mixed valence are.", "The onsets share the error of HSE06's gap. In our tests on seven magnetic oxides of Ti or V, HSE06's gap was 0.9 to 2.2 eV wider than the measured one.", "Coordinates of k are in the reciprocal axes of the conventional cell.", "The remaining notes are on the crystal's structure and ground state.", "r²SCAN+U can choose the wrong magnetic order, or give one to a crystal that really has none.", "A U can give moments to a compound with one d electron that really has none, as it does the metal SrVO₃, and VO₂, whose ions really pair."], "caution": "Some of these results are doubtful; see the notes after them.", "structure": {"cell": {"a": 12.037, "b": 3.695, "c": 6.428, "beta": 106.34}, "sites": [["Mg", "2a", 0, 0, 0], ["V", "2a", 0.106, 0, 0.581], ["V", "2a", 0.304, 0, 0.0301], ["V", "2a", 0.409, 0, 0.6057], ["O", "2a", 0.0718, 0, 0.3203], ["O", "2a", 0.1598, 0, 0.9578], ["O", "2a", 0.2557, 0, 0.6601], ["O", "2a", 0.3478, 0, 0.3221], ["O", "2a", 0.4465, 0, 0.9318], ["O", "2a", 0.573, 0, 0.6205], ["O", "2a", 0.826, 0, 0.0238], ["O", "2a", 0.9505, 0, 0.6477]], "relaxed_in": "r²SCAN+U (U = 1 eV on V)", "starting_structure": "a calculated one from the Alexandria database"}, "values": {"refractive_index_at_long_wavelengths": 2.48, "electronic_permittivity": 6.14, "refractive_index_at_589_nm": 2.6, "refractive_index_at_589_nm_by_polarisation": {"at 3° from c": 2.05, "along b": 2.94, "nearly perpendicular to the bc plane": 2.82}, "birefringence_at_long_wavelengths": 0.162, "birefringence_at_589_nm": 0.89, "abbe_number": null, "onset_of_direct_absorption_at_1_per_μm_eV": 1.94, "onset_above_band_gap_eV": 0.14, "onset_of_direct_absorption_at_10_per_μm_eV": 1.97, "direct_absorption_at_589_nm_per_μm": 18, "efficiency_of_an_ideal_solar_cell_0.5_μm_thick_by_direct_absorption_percent": 21.9}, "ground_state": {"method": "r²SCAN+U", "program": "dft", "energy_above_hull_meV_per_atom": 66, "magnetic_order": "ferromagnetic", "kind_of_order_is_decided_in_this_method": false}, "notes_on_the_results": {"notes": ["Every transition is moved up by 1.14 eV, which makes the least direct gap 1.94 eV, as in HSE06. The band gap in HSE06 is 1.80 eV, and without phonons nothing is absorbed between the two.", "The transition across r²SCAN+U's least direct gap, at a point near k = (0.46, 0, −0.57), is weak: its Kane energy 2|p|²/m is 0.09 eV, as a mean over polarisations. The first transition at that point whose mean Kane energy is 1 eV or more lies 2.97 eV higher. But absorption is strong just above that gap, so the transition across the least direct gap doesn't describe the edge.", "The polarisations' onsets lie close together: their spread, from where one reaches 1 per μm to where all do, is 0.01 eV.", "Up to 9 eV, the mean ε₂, smoothed, has peaks of 3.4 at 2.1 eV, 1.9 at 2.7 eV and 8.0 at 5.2 eV.", "Light of 589 nm lies above the direct gap, so the index there is the real part of a complex one, which we haven't tested and which can change fast with the wavelength. The mean index doesn't rise from 656 nm to 486, where it is 3.04 and 2.70, so it has no Abbe number.", "The mean indices, the absorption, its onsets and the efficiency are from n and k averaged over the three principal polarisations, whose permittivities are the eigenvalues of the complex tensor. The electronic permittivity is the mean of those eigenvalues in the static limit, and so needn't be the mean index squared. At 589 nm the three polarisations have indices of 2.05, 2.82 and 2.94, and coefficients 4πk/λ of 6.4, 1.5 and 45 per μm. Where the polarisations differ much, a real film or powder can be far from their mean, depending on its grains' size and orientation.", "Sunlight (AM1.5G) offers 19.8 mA/cm² above the band gap of 1.80 eV, of which a film 500 nm thick on a mirror, with no reflection at its front, absorbs 16.0 by direct transitions. With only the radiative loss of a perfect absorber with that gap, a film's efficiency would be 21.9%. That is as uncertain as the absorption near the edge.", "The shift exceeds the gap that it corrects, so the strength of the absorption near the edge is uncertain. Where that absorption is strong, the index is uncertain too, even at long wavelengths. In a magnet one shift for all transitions is crude, and those within an ion's own shell, which colour many such crystals, are missing.", "The remaining notes are on the crystal's structure and ground state.", "Another structure of this formula, one from the Materials Project in space group P2_1/c, lies 63 meV per atom below the crystal.", "The magnetic order is undecided, since the lowest states are too close to rank with confidence."]}, "run_times": {"this_property": ["HSE06 single point with band energies (12 atoms, 72 k-points, bands at 8 k-points, spin-polarised): 61 s on 16 vCPUs (AMD EPYC).", "r²SCAN+U single point with independent-particle optics, 2 runs (12 atoms, 288 k-points, spin-polarised): 50 s (1 k-point for the optics, 31 empty bands) and 5.7 min (48 empty bands) on 16 vCPUs (AMD EPYC).", "Together these used 2.0 vCPU-hours."]}}